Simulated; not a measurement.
{"formula": "Ag2HgGeTe2S2", "space_group": "C2", "property": "Seebeck coefficient against doping and temperature", "of": {"carriers": "holes"}, "method": {"name": "Boltzmann equation at a constant relaxation time, on r²SCAN's bands with spin–orbit coupling and without rVV10", "program": "The DFT code and BoltzTraP2 26.3.1", "known_error": "In our tests on 18 doped crystals with gaps under 1 eV in r²SCAN, it missed 76 measured coefficients by 24 μV/K in the median, and nine in ten by under 100."}, "notes": ["BoltzTraP2 interpolated the bands from 443 k-points that symmetry leaves distinct, and misses further points near the edges by about 2 meV.", "The undoped values hang on the gap, and the coefficient above all on the assumption that electrons and holes have the same relaxation time. At 300 K they hold only for a perfect crystal, since a real one's defects can outnumber so few carriers.", "Each mass is that of one parabolic band with as many holes and the same conductivity or Seebeck coefficient. Those are of the holes alone, and count the undoped crystal's own among them.", "The values without an axis are for grains of all orientations side by side. In so low a symmetry the axes are the conductivity's principal ones, which are found anew at each doping and temperature.", "While one sign of carrier conducts, the coefficient depends on how the relaxation time changes with energy, and not on its length. The second set of values has scattering in proportion to the density of states, which in doped crystals missed measurements by more, nearly always falling short, and sometimes had the wrong sign.", "Doping only moves the Fermi level in the static crystal's bands, which is crude at 10²¹ per cm³. Phonon drag and polarons are left out, and whether the crystal can be so doped or so heated isn't calculated.", "The remaining notes are on the crystal's structure and ground state.", "r²SCAN+rVV10 puts Cu's and Ag's filled d levels too high, so such a compound's gap is typically 0.6 to 1.1 eV too narrow, and can close.", "With spin–orbit coupling a gap in r²SCAN+rVV10 is usually too narrow, so it needn't be nearer the real one than the gap without."], "caution": "Some of these results are doubtful; see the notes after them.", "values": {"net_doping_per_cm3": [1e+18, 1e+19, 1e+20, 1e+21], "seebeck_coefficient_microvolt_per_K": {"300 K": [428, 251, 156, 77], "600 K": [5, 417, 271, 122], "900 K": [-138, 94, 318, 152]}, "seebeck_coefficient_with_scattering_by_density_of_states_microvolt_per_K": {"300 K": [306, 126, 15, 41], "600 K": [-312, -2, 98, 59], "900 K": [-183, -229, -17, 72]}, "seebeck_coefficient_by_axis_microvolt_per_K": {"best conducting": {"300 K": [417, 240, 158, 79], "600 K": [23, 419, 274, 122], "900 K": [-124, 114, 320, 151]}, "second": {"300 K": [415, 238, 135, 75], "600 K": [1, 396, 252, 122], "900 K": [-134, 85, 309, 155]}, "third": {"300 K": [496, 314, 184, 75], "600 K": [-19, 447, 291, 120], "900 K": [-160, 75, 327, 150]}}, "conductivity_over_relaxation_time_1e18_per_ohm_m_s": {"300 K": [0.051, 0.46, 3.3, 27], "600 K": [0.1, 0.33, 2.9, 25], "900 K": [0.74, 0.59, 2.6, 22]}, "conductivity_over_relaxation_time_by_axis_1e18_per_ohm_m_s": {"best conducting": {"300 K": [0.066, 0.59, 3.8, 35], "600 K": [0.12, 0.4, 3.6, 31], "900 K": [0.86, 0.71, 3.2, 28]}, "second": {"300 K": [0.064, 0.57, 3.7, 25], "600 K": [0.11, 0.35, 3.0, 23], "900 K": [0.75, 0.59, 2.5, 21]}, "third": {"300 K": [0.023, 0.23, 2.3, 22], "600 K": [0.078, 0.23, 2.2, 20], "900 K": [0.63, 0.48, 2.0, 18]}}, "undoped_seebeck_coefficient_microvolt_per_K": {"300 K": -355, "600 K": -204, "900 K": -155}, "undoped_seebeck_coefficient_with_scattering_by_density_of_states_microvolt_per_K": {"300 K": -548, "600 K": -274, "900 K": -176}, "undoped_seebeck_coefficient_by_axis_microvolt_per_K": {"best conducting": {"300 K": -336, "600 K": -193, "900 K": -143}, "second": {"300 K": -318, "600 K": -203, "900 K": -150}, "third": {"300 K": -450, "600 K": -224, "900 K": -177}}, "undoped_conductivity_over_relaxation_time_1e18_per_ohm_m_s": {"300 K": 0.0019, "600 K": 0.14, "900 K": 0.79}, "undoped_conductivity_over_relaxation_time_by_axis_1e18_per_ohm_m_s": {"best conducting": {"300 K": 0.0024, "600 K": 0.17, "900 K": 0.91}, "second": {"300 K": 0.0021, "600 K": 0.15, "900 K": 0.8}, "third": {"300 K": 0.0013, "600 K": 0.11, "900 K": 0.67}}, "undoped_carriers_of_each_sign_per_cm3": {"300 K": 6900000000000000.0, "600 K": 6.4e+17, "900 K": 4.5e+18}, "fermi_level_below_the_valence_band_top_eV": {"300 K": [-0.06, 0.01, 0.09, 0.22], "600 K": [-0.2, -0.09, 0.03, 0.21], "900 K": [-0.28, -0.21, -0.04, 0.17]}, "conductivity_mass_in_electron_masses": {"300 K": [0.55, 0.61, 0.86, 1.0], "600 K": [0.88, 0.89, 0.96, 1.1], "900 K": [1.1, 1.1, 1.1, 1.3]}, "seebeck_mass_in_electron_masses": {"300 K": [0.6, 0.69, 1.4, 2.7], "600 K": [1.5, 1.6, 1.9, 2.3], "900 K": [1.9, 1.9, 2.0, 2.1]}, "highest_power_factor_over_relaxation_time_1e10_W_per_m_K2_s": {"300 K": 17, "600 K": 38, "900 K": 52}, "doping_at_that_power_factor_per_cm3": {"300 K": 7e+20, "600 K": 7e+20, "900 K": 8e+20}, "seebeck_coefficient_at_that_power_factor_microvolt_per_K": {"300 K": 97, "600 K": 145, "900 K": 169}, "with_a_coefficient_of_at_least_100_microvolt_per_K": {"highest_power_factor_over_relaxation_time_1e10_W_per_m_K2_s": {"300 K": 17}, "doping_at_that_power_factor_per_cm3": {"300 K": 6e+20}, "seebeck_coefficient_at_that_power_factor_microvolt_per_K": {"300 K": 101}}, "gap_of_these_bands_eV": 0.32}, "structure": {"cell": {"a": 13.286, "b": 5.929, "c": 5.912, "beta": 114.69}, "sites": [["Ag", "4c", 0.245, 0, 0.3191], ["Hg", "2a", 0, 0.4226, 0], ["Ge", "2b", 0, 0.9197, 0.5], ["Te", "4c", 0.139, 0.1829, 0.8427], ["S", "4c", 0.1063, 0.7268, 0.3582]], "relaxed_in": "r²SCAN+rVV10", "starting_structure": "a calculated one from the Open Quantum Materials Database"}, "ground_state": {"method": "r²SCAN+rVV10", "program": "dft", "energy_above_hull_meV_per_atom": 47, "magnetic_order": "none"}, "notes_on_the_results": {"notes": ["The undoped crystal's own electrons and holes change the coefficient by 10 μV/K or more up to 10¹⁹ per cm³ at 600 K and up to 10²⁰ at 900 K, and the second set's often at heavier doping and lower temperature too. Those values, of which some even have their sign reversed, hang on the gap, and on giving electrons and holes the same relaxation time. r²SCAN usually makes a gap too narrow. HSE06 gives these bands a gap of 0.75 eV.", "The bands have a gap of 0.32 eV, against a gap of 0.43 eV without spin–orbit coupling.", "Within 0.3 eV of their top, the valence bands have maxima at a point near k = (0.17, 0, −0.04) (2 valleys, in one spin–orbit branch), at a point near k = (0.01, 0.4, −0.5) (2 valleys, in one spin–orbit branch, 0.12 eV lower), at a point near k = (0.08, 0, −0.03) (one valley, in one spin–orbit branch, 0.18 eV lower) and at a point near k = (0, 0.42, 0.5) (2 valleys, in one spin–orbit branch, 0.20 eV lower). Here k is in the reciprocal axes of the conventional cell. Valleys with a barrier of under 15 meV between them count as one. Where the coupling parts the spins, a valley that is named for a point may lie beside it.", "The highest power factor is sought among the dopings of 10¹⁷ to 10²¹ per cm³ that give the coefficient the carriers' own sign, and leave the Fermi level within 0.5 eV of the gap. At 300 K its coefficient is under 100 μV/K in size, so the carriers' own conduction of heat would leave a poor thermoelectric."]}, "run_times": {"this_property": ["r²SCAN single point, 2 runs (8 atoms): 6 s (48 k-points) and 11 s (200 k-points) on 4 vCPUs.", "r²SCAN single point with band energies, 3 runs (8 atoms, 120 k-points): from 11 s (bands at 10 k-points) to 35 s (bands at 179 k-points) on 4 vCPUs (Intel Xeon), summing to 69 s.", "r²SCAN+SOC single point with band energies, 4 runs (8 atoms, 96 k-points): from 21 s (bands at 35 k-points) to 44 s (bands at 192 k-points) on 16 vCPUs (AMD EPYC), summing to 2.2 min.", "BoltzTraP2, band interpolation and Boltzmann transport (8 atoms, 10 bands, 443 irreducible k-points): 27 s on 4 vCPUs (AMD EPYC).", "BoltzTraP2, band interpolation and search for valleys (8 atoms, 10 bands, 443 irreducible k-points): 24 s on 4 vCPUs (AMD EPYC).", "Together these used 45 vCPU-minutes."]}}